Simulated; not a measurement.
{"formula": "Ce2SiS5", "space_group": "P2_1/c", "property": "band gap and magnetic moments under pressure", "method": {"name": "r²SCAN, from cells of slightly less and more volume with the shape and atoms relaxed, at 0 K", "program": "dft", "known_error": "In our tests of r²SCAN on nine mostly stiff crystals without moments, the gap's dE/d ln V was on average 1.0 eV from the measured one and its dE/dP 7 meV per GPa, though a soft crystal's error per GPa can be many times that, and those tests say nothing of a magnet's slopes."}, "notes": ["The remaining notes are on the crystal's structure and ground state.", "r²SCAN leaves the 4f electron of trivalent Ce at the Fermi level, which can make an insulator a metal. A partly filled 4f shell has several states in r²SCAN, and a calculation can end in one that is up to 0.1 eV per atom above the lowest.", "Beside the open 4f shell of trivalent Ce, Eu or Yb, the gap in r²SCAN usually opens at the 4f levels, and was 4 to 8 times too narrow in our tests on five oxides.", "r²SCAN can choose the wrong magnetic order, or give one to a crystal that really has none."], "caution": "Some of these results are doubtful; see the notes after them.", "values": {"gap_slope_with_pressure_meV_per_GPa": null, "gap_slope_with_log_volume_eV": null, "least_direct_gap_slope_with_log_volume_eV": -0.97, "log_moment_slope_with_log_volume": null, "hydrostatic_bulk_modulus_GPa": 60.6}, "structure": {"cell": {"a": 7.574, "b": 12.602, "c": 7.874, "beta": 101.55}, "sites": [["Ce", "4e", 0.1657, 0.166, 0.1331], ["Ce", "4e", 0.2389, 0.5942, 0.0449], ["Si", "4e", 0.3295, 0.6166, 0.5966], ["S", "4e", 0.128, 0.7026, 0.6961], ["S", "4e", 0.1372, 0.1204, 0.497], ["S", "4e", 0.1745, 0.5304, 0.3871], ["S", "4e", 0.4205, 0.4979, 0.7816], ["S", "4e", 0.474, 0.2264, 0.9464]], "relaxed_in": "r²SCAN", "starting_structure": "a measured one from the Crystallography Open Database"}, "ground_state": {"method": "r²SCAN", "program": "dft", "energy_above_hull_meV_per_atom": 0, "band_gap_eV": 0.51, "magnetic_order": "antiferromagnetic", "kind_of_order_is_decided_in_this_method": false}, "notes_on_the_results": {"notes": ["With 2% less and more volume (steps of 0.02 in ln V), and the shape and atoms relaxed, in the same magnetic order, the pressure changes by +1.26 and −1.16 GPa, which is a bulk modulus of 60.6 GPa. Each 1% of volume changes a by 0.37%, b by 0.25% and c by 0.37%, and the angles too.", "The r²SCAN gap changes by −21 meV when squeezed and by −21 meV when stretched. Those make no single slope, as the top of the valence bands moves to another k-point when squeezed. The squeezed side alone gives a dE/d ln V of 1.07 eV and the stretched side −1.06, and neither counts as a result.", "The least direct gap changes by +15 meV when squeezed and by −23 meV when stretched, so its dE/d ln V is −0.97 eV and its dE/dP is 16.0 meV per GPa. The two sides differ, so that slope is rough.", "The integral of the spin density's size, which is 0.28 μB per atom, changes by −0.32% when squeezed and by +1.16% when stretched, but some spins turn over, so no slope is given.", "Its elastic constants didn't settle whether the structure is mechanically stable, and these results are for it with its symmetry kept.", "A slope of under 1 eV in the volume is within the method's error, so even its sign is unsure.", "The remaining notes are on the crystal's structure and ground state.", "Learned potentials relaxed some other structures of this formula and put them higher, and DFT didn't calculate them, so one may still be lower.", "The magnetic order is undecided, since the lowest states are too close to rank with confidence."]}, "run_times": {"this_property": ["r²SCAN relaxation in a fixed cell, with its SCF unconverged, 9 runs (32 atoms, 60 k-points, spin-polarised): 7.5 to 28 min each on 16 vCPUs, summing to 2.9 h.", "r²SCAN relaxation in a fixed cell, 9 runs (32 atoms, 60 k-points, spin-polarised): from 55 min (4 steps) to 2.8 h (7 steps) on 32 vCPUs (Intel Xeon), summing to 13 h.", "r²SCAN single point with band energies, 3 runs (32 atoms, 60 k-points, spin-polarised): from 13 min (bands at 40 k-points) to 44 min (bands at 41 k-points) on 16 vCPUs, summing to 91 min.", "Together these used 499 vCPU-hours."]}}